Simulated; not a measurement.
{"formula": "Nd2CuO4", "space_group": "I4/mmm", "property": "the band gap in LAK, TASK, mTASK or HLE17, semilocal stand-ins for a hybrid", "method": {"name": "a meta-GGA made for gaps, starting from the crystal as relaxed in r²SCAN+U (U = 3 eV on Cu)", "program": "VASP 6.6.1", "settings": {"functional": "TASK"}, "run_in": "TASK", "in_general": "Each meta-GGA is self-consistent on the ground state's structure and magnetic order, without spin–orbit coupling. In our tests against measured gaps, mean errors for s–p semiconductors and wide-gap insulators were: TASK +0.1 and −0.5 eV, mTASK +0.4 and +0.5, LAK −0.2 and −2.4, HLE17 −0.3 and −1.7, and r²SCAN −0.6 and −2.5. All were low for oxides with empty d shells, and TASK averaged −0.7 in oxides and fluorides. VASP gives the levels, and our own scripts find the band edges. Any check in GPAW calls Libxc through a wrapper of our own for LAK and HLE17, and makes some of its PAW files afresh.", "caveats": ["Our PAW files hold the 4f electrons of Nd in the core, as those of a trivalent ion, so its 4f moments and levels are left out unless a method treats that shell by name."]}, "structure": {"cell": {"a": 3.957, "c": 12.247}, "sites": [["Nd", "4e", 0, 0, 0.351], ["Cu", "2a", 0, 0, 0], ["O", "4c", 0, 0.5, 0], ["O", "4d", 0, 0.5, 0.25]], "relaxed_in": "r²SCAN+U (U = 3 eV on Cu)", "starting_structure": "a measured one from the Crystallography Open Database"}, "values": {"band_gap_in_TASK_in_eV": 0.24, "excess_of_the_least_direct_gap_over_the_band_gap_in_TASK_in_eV": 0.64}, "notes_on_the_results": {"notes": ["Band gap in TASK, by VASP, on the structure and in the magnetic order that r²SCAN+U gave: 0.24 eV, indirect. The least direct gap is 0.88 eV. That is in the zone of the magnetic cell, which is twice as large as the crystal's primitive cell and folds its bands. It has no U, but was started by a run in r²SCAN with one, in the ground state's filling of the d orbitals, and kept that filling.", "Band gap in r²SCAN+U itself, by our DFT code in the ground state: 0.85 eV, indirect.", "Moments within atomic spheres in TASK: Cu 0.48 μB (r²SCAN+U has 0.56)."]}, "run_times": {"this_calculation": ["VASP, TASK ground state and band-edge search, including its r²SCAN+U start (14 atoms, 120 k-points, spin-polarised): 35 min on 16 vCPUs (AMD EPYC)."]}}